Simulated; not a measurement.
{"formula": "KNdS2", "space_group": "R-3m", "property": "point defect", "of": {"defect": "N on S's site"}, "method": {"name": "HSE06 supercell at one k-point, with the atoms held where r²SCAN+rVV10 left them after a search in PBEsol, and corrected for its size", "program": "VASP 6.6.1, with our DFT code for the band gap and the permittivities, and pydefect 0.10.1 for the correction", "known_error": "Only two deep acceptors' levels were checked, which were 0.06 and 0.13 eV deeper than measured; it binds localised holes less deeply than our study in r²SCAN, by up to 2 eV in the widest gaps."}, "notes": ["Charges from +3 to −1 were calculated, in a supercell of 48 atoms whose images lie 11.3 Å apart. There, at one mean-value k-point, away from Γ, VASP relaxed 18 defect structures with PBEsol, and then, with r²SCAN+rVV10, the best at each charge that the defect held. A relaxation stops, often at its first step in the second functional, once it is predicted to gain under 4 meV more in the first or 8 meV in the second, and that gain is counted. One that runs out of steps may have up to 50 meV left. The size correction (after Kumagai and Oba) uses a static permittivity of 7.2 to 14.5 by axis.", "The remaining notes are on the crystal's structure and ground state.", "Nd is calculated as trivalent, with its 4f electrons held in the core, so their moment and levels are left out. Its PAW file is pslibrary's, regenerated with an added f projector that was set by agreement with VASP.", "The gap in r²SCAN+rVV10 is usually too narrow, but the 4f levels that are left out, above all Pr's and Tb's, can really lie inside a wide gap, and make the real one narrower still."], "caution": "Some of these results are doubtful; see the notes after them.", "structure": {"cell": {"a": 4.17, "c": 21.857}, "sites": [["K", "3a", 0, 0, 0], ["Nd", "3b", 0, 0, 0.5], ["S", "6c", 0, 0, 0.237]], "relaxed_in": "r²SCAN+rVV10", "starting_structure": "a measured one from the Crystallography Open Database"}, "values": {"host_band_gap_eV": 3.13, "stable_charges": [2, 1, -1], "transition_levels": [{"charges": "+2/+1", "above_valence_band_eV": 0.99, "below_conduction_band_eV": 2.14}, {"charges": "+1/-1", "above_valence_band_eV": 1.08, "below_conduction_band_eV": 2.04}]}, "ground_state": {"method": "r²SCAN+rVV10", "program": "our DFT code", "energy_above_hull_meV_per_atom": 0, "magnetic_order_without_4f_moments": "none"}, "notes_on_the_results": {"notes": ["VASP then ran HSE06 on six of the defect's structures and on the perfect cell, with the atoms held. Those are the states that were stable in r²SCAN or might become so, and the hybrid hasn't tested any other charge. The valence-band top is the perfect cell's highest level, moved by r²SCAN's step from its k-point to the true top, and the gap of 3.1 eV is HSE06's by our DFT code. The 4f electrons of Nd are held in the core, so any band edge, level or trapping that they would bring is left out.", "As the Fermi level rises through the gap, the defect's charge goes from +2 to +1, then −1. (+2/+1) lies 0.99 eV above the valence-band top and 2.14 eV below the conduction-band bottom. (+1/−1) lies 1.08 eV above the valence-band top and 2.04 eV below the conduction-band bottom. It takes more than one electron at once (negative U), and there the charge 0 lies 0.34 eV higher.", "Counting from the valence-band top, the study from r²SCAN+rVV10's energies, in the same gap, has (+2/0) at 0.90 eV; (0/−1) at 0.94 eV. That study's energy at a charge of 0 isn't plain r²SCAN's, whose self-interaction tends to spread a carrier. The trapped hole's energy is taken from its orbital, as calculated in the same structure without that carrier.", "At a charge of −1, it has 3 Nd at 2.31 Å, where S had 3 Nd at 2.86 Å and 3 K at 3.20 Å (of which 3 K are now 3.63 Å away), and lies 0.6 Å off the site. At a charge of +1, it has 1 S at 1.81 Å and 2 Nd at 2.33 Å, where S had 3 Nd at 2.86 Å and 3 K at 3.20 Å (of which 3 K are now 3.69 to 5.45 Å away and 1 Nd is now 4.68 Å away), and lies 2.6 Å off the site. At a charge of +2, with one unpaired electron and 69% of the atoms' spin on one N, it has 1 S at 1.70 Å and 2 Nd at 2.38 Å, where S had 3 Nd at 2.86 Å and 3 K at 3.20 Å (of which 3 K are now 3.86 to 5.08 Å away and 1 Nd is now 3.95 Å away), and lies 2.1 Å off the site.", "At a charge of +1, HSE06 leaves a force of 0.9 eV/Å, net of any in the perfect cell, on an atom, so that state might gain up to some tenths of an eV by relaxing. With self-interaction taken out, the study in r²SCAN traps a hole 0.94 eV from the valence-band top, at a charge of 0. Methods can differ by half an eV or more on such a carrier, even on one structure.", "At a charge of +1 and +2 it has moved so far that it is really an interstitial beside a vacancy. Only the nearest neighbours are listed, so longer bonds may be left out.", "HSE06 often makes so wide a gap too narrow, by a few tenths of an eV or, in the widest, by over 2 eV, so levels may lie further from one edge or both than is given, and one just inside the true gap may be missed.", "The remaining notes are on the crystal's structure and ground state.", "Learned potentials relaxed some other structures of this formula and put them higher, and DFT didn't calculate them, so one may still be lower."]}, "run_times": {"this_property": ["Our DFT code, r²SCAN single point, 2 runs (4 atoms): 9 s (108 k-points) and 13 s (392 k-points) on 4 vCPUs (Intel Xeon).", "Our DFT code, r²SCAN single point with band energies, 3 runs (4 atoms): from 6 s (108 k-points, bands at 8 k-points) to 12 s (196 k-points, bands at 4 k-points) on 4 vCPUs (Intel Xeon), summing to 28 s.", "Our DFT code, HSE06 single point (4 atoms, 108 k-points): 22 s on 16 vCPUs (Intel Xeon).", "Our DFT code, r²SCAN DFPT Γ-point phonons, permittivity and Born charges with their ground state (4 atoms, 108 k-points, 144-point k-mesh for the field's response in a reduced basis, 400-point k-mesh for the sum of the electric susceptibility): 4.4 min on 4 vCPUs (Intel Xeon).", "pydefect, finite-size charge corrections, 31 runs: 2 to 4 s each on 4 vCPUs, summing to 82 s.", "Its runs, timed or not, include those on the perfect crystal, and the semilocal search for the defect's structures."]}}